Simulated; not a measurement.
{"material": "amorphous Zr₈₃Hf₁₀Al₇ oxide", "family": "amorphous high-κ oxides", "design": {"base": "Zr", "second": "Hf", "second_percent": 10, "third": "Al", "third_percent": 7, "fourth": null, "fourth_percent": 0, "nitrogen": 0}, "nominal_atomic_percent": {"Al": 2.36, "Hf": 3.37, "O": 66.27, "Zr": 27.99}, "method": "One cell of this glass, which learned potentials quenched from the melt and DFT then relaxed. One cell's values scatter about the glass's. Springs kept the hot anions from pairing. So fast a quench leaves more disorder than a real glass has, and the composition may really crystallise or unmix. VASP then calculated the cells in r²SCAN+rVV10 at one k-point, without spin. A cell counts as relaxed if no force is over 0.15 eV/Å. A learned potential proposes how the ions follow a strain or a field, and directions in which it slides are pinned. That can leave one cell's modulus a fifth too high. The moduli are Voigt's averages, an upper bound. Neighbours are counted within 1.32 times the cation's usual distance to its three nearest anions, and their means are over the cations. The mean bond length averages each kind of bond's median. The formation energy is from the elements' crystals and molecules, whose runs had their own cutoff and k-meshes, with no correction. The electrons' responses are plain r²SCAN's. The spectrum is of independent electrons on a finer mesh, with the empty bands raised by HSE06's shift. Tauc's line is fitted where α is 30,000 to 200,000 per cm, and no gap is given where it ends well below the cells' lowest transitions. The index is at 633 nm, from ε∞ in a finite field, with that spectrum's dispersion.", "check_against_measurements": {"summary": "Against measurements on dense films and bulk glasses of oxides and oxynitrides, this method's mean error, and its root-mean-square error in a change, were: density 1% low and 5% (45 cases); Young's modulus 18% low and 21% (29 cases); index 1% high and 3% (34 cases); dielectric constant κ 3% low and 37% (76 cases); Tauc gap 13% low and 23% (31 cases, and 1 with no value). Over amorphous materials of all sorts, they were 1% high and 2% for 50 bond lengths, and 1% high and 13% for 53 coordination numbers. No formation energy or thermal conductivity was compared.", "properties": {"density": {"bar": "met", "least_change_taken_as_resolved": "12%"}, "Young's modulus": {"bar": "missed, with an error in a change of 21% (23% among films), against a bar of 11% and 64% for predicting no change", "least_change_taken_as_resolved": "26%"}, "refractive index": {"bar": "missed, with an error in a change of 4.1% among films, against a bar of 3.5% and 19% for predicting no change", "least_change_taken_as_resolved": "7%"}, "dielectric constant κ": {"bar": "missed, with an error in a change of 37% (45% among films), against a bar of 15% and 90% for predicting no change", "least_change_taken_as_resolved": "57%"}, "Tauc gap": {"bar": "missed, with an error in a change of 23%, against a bar of 9% and 39% for predicting no change", "least_change_taken_as_resolved": "26%"}, "mean bond length": {"bar": "missed, with an error in a change of 2.7% among films, against a bar of 2% and 22% for predicting no change", "least_change_taken_as_resolved": "4%"}, "mean coordination number": {"bar": "missed, with an error in a change of 13% (15% among films), against a bar of 10% and 69% for predicting no change", "least_change_taken_as_resolved": "17%"}}}, "known_limit": "In the comparison with measurements, five of nine films with much La or Zr had a calculated κ of 1.6 to 1.8 times the measured one, though two of LaLuO₃ had a third too little. So a rise in κ that comes from adding either may not be real.", "atoms_in_the_cell": {"Al": 4, "Hf": 3, "O": 66, "Zr": 27}, "density_g_per_cm3": 5.634, "youngs_modulus_gpa": 137.849, "mean_coordination": 6.353, "mean_bond_length_angstrom": 2.098, "formation_energy_ev_per_atom": -3.62, "static_dielectric_constant": 19.499, "refractive_index": 2.135, "tauc_gap_ev": 5.183, "bulk_modulus_gpa": 139.806, "shear_modulus_gpa": 51.603, "electronic_dielectric_constant": 4.411, "hse06_gap_between_levels_at_gamma_ev": 5.063, "failures": [], "structure_from_the_learned_potential": {"cubic_cell_side_angstrom": 10.711, "positions_angstrom": {"Al": [[3.363, 5.996, 2.172], [8.587, 8.968, 7.237], [4.055, 3.847, 4.819], [7.058, 8.705, 9.72]], "Hf": [[8.073, 7.439, 4.088], [1.438, 5.528, 4.8], [7.094, 2.284, 7.497]], "O": [[6.79, 1.502, 5.585], [7.364, 5.482, 3.397], [5.361, 3.051, 3.592], [3.922, 2.291, 5.714], [6.72, 7.708, 2.528], [3.974, 9.617, 0.333], [1.236, 1.81, 7.182], [5.485, 4.521, 5.756], [0.223, 0.621, 9.955], [8.603, 6.491, 5.761], [8.29, 2.483, 3.444], [0.411, 2.4, 2.266], [1.732, 9.978, 4.366], [8.754, 8.91, 10.493], [5.324, 1.534, 8.1], [0.938, 6.304, 8.722], [1.52, 7.338, 5.63], [9.676, 1.875, 5.862], [7.109, 1.641, 10.075], [1.325, 1.957, 4.629], [8.156, 5.905, 0.033], [2.257, 1.198, 0.993], [0.824, 3.391, 9.094], [3.098, 4.548, 3.404], [5.903, 6.619, 7.34], [8.012, 3.809, 6.272], [6.555, 0.411, 3.099], [9.266, 2.437, 0.29], [3.358, 3.785, 8.273], [3.565, 7.555, 7.6], [0.85, 9.814, 1.619], [5.91, 7.528, 0.055], [0.019, 4.715, 0.345], [7.231, 8.78, 5.878], [4.418, 7.611, 5.121], [7.873, 10.18, 8.409], [10.622, 7.572, 0.497], [3.392, 1.622, 3.208], [3.206, 0.708, 9.264], [0.167, 4.31, 5.815], [6.507, 10.028, 0.277], [7.113, 3.799, 1.106], [1.658, 9.944, 7.107], [3.925, 5.875, 9.413], [4.245, 9.911, 3.318], [10.158, 8.332, 7.978], [9.459, 10.048, 6.074], [2.975, 4.907, 5.9], [9.638, 7.252, 2.811], [8.53, 9.329, 3.489], [5.431, 9.165, 8.741], [9.257, 5.057, 8.505], [4.77, 5.041, 1.53], [2.141, 8.544, 9.54], [8.897, 2.209, 8.434], [7.905, 7.557, 8.463], [0.104, 4.801, 3.371], [4.553, 10.346, 5.975], [2.261, 6.151, 0.777], [1.893, 6.787, 3.175], [10.191, 0.57, 3.773], [2.51, 3.575, 0.506], [4.054, 7.627, 2.299], [6.771, 4.046, 8.537], [5.175, 1.68, 0.944], [8.746, 0.263, 1.296]], "Zr": [[4.073, 7.879, 9.684], [9.732, 6.966, 9.504], [10.356, 2.896, 4.102], [4.266, 5.494, 7.361], [9.652, 9.102, 1.695], [4.919, 0.883, 4.446], [10.42, 3.192, 7.398], [8.366, 0.338, 4.561], [1.522, 0.739, 2.895], [2.992, 8.389, 4.037], [5.306, 8.631, 6.595], [3.236, 1.946, 7.599], [7.024, 3.828, 4.47], [8.862, 0.459, 9.921], [6.601, 5.907, 1.399], [7.67, 5.665, 7.289], [0.577, 0.337, 5.828], [7.288, 1.734, 1.575], [0.634, 2.525, 0.279], [0.382, 6.067, 1.758], [1.924, 10.293, 10.502], [3.898, 2.967, 1.81], [5.42, 9.143, 1.854], [8.247, 3.915, 10.079], [5.209, 0.507, 9.896], [2.072, 4.966, 9.774], [1.451, 8.066, 7.539]]}}, "structure_relaxed_by_dft": {"cubic_cell_side_angstrom": 10.705, "positions_angstrom": {"Al": [[3.368, 5.979, 2.172], [8.583, 9.073, 7.218], [4.112, 3.811, 4.826], [6.987, 8.633, 9.767]], "Hf": [[8.01, 7.384, 4.007], [1.473, 5.495, 4.769], [7.204, 1.989, 7.561]], "O": [[6.823, 1.211, 5.679], [7.218, 5.555, 3.189], [5.437, 3.109, 3.665], [4.005, 2.256, 5.747], [6.913, 7.808, 2.307], [3.945, 9.612, 0.35], [1.266, 1.854, 7.179], [5.474, 4.604, 5.81], [0.228, 0.657, 9.987], [8.098, 5.942, 5.466], [8.28, 2.583, 3.512], [0.444, 2.4, 2.277], [1.777, 9.953, 4.376], [8.725, 8.997, 10.377], [5.323, 1.52, 8.119], [0.91, 6.345, 8.744], [1.576, 7.29, 5.659], [9.706, 1.864, 5.898], [7.115, 1.619, 10.054], [1.36, 1.974, 4.638], [8.086, 5.966, 10.607], [2.3, 1.226, 1.024], [0.819, 3.428, 9.109], [3.136, 4.537, 3.401], [5.848, 6.587, 7.522], [7.926, 3.595, 6.373], [6.582, 0.46, 3.088], [9.229, 2.404, 0.404], [3.344, 3.843, 8.28], [3.552, 7.65, 7.589], [0.808, 9.833, 1.619], [5.831, 7.524, 0.012], [10.6, 4.719, 0.357], [7.326, 8.594, 5.863], [4.483, 7.465, 5.196], [7.929, 10.525, 8.166], [10.489, 7.57, 0.509], [3.451, 1.613, 3.245], [3.192, 0.753, 9.288], [0.117, 4.354, 5.775], [6.489, 10.003, 0.243], [7.13, 3.842, 1.039], [1.651, 9.97, 7.139], [3.854, 5.939, 9.384], [4.292, 9.873, 3.324], [10.122, 8.34, 7.901], [9.497, 10.026, 5.995], [2.943, 4.778, 5.876], [9.684, 7.229, 2.909], [8.531, 9.316, 3.517], [5.466, 9.196, 8.729], [9.253, 5.11, 8.414], [4.707, 4.986, 1.444], [2.09, 8.575, 9.54], [9.006, 2.287, 8.557], [7.855, 7.689, 8.411], [0.172, 4.775, 3.322], [4.548, 10.196, 5.915], [2.232, 6.18, 0.794], [1.946, 6.801, 3.19], [10.233, 0.607, 3.761], [2.452, 3.613, 0.537], [4.191, 7.537, 2.382], [6.833, 3.936, 8.593], [5.203, 1.73, 0.956], [8.691, 0.24, 1.336]], "Zr": [[4.028, 7.925, 9.644], [9.661, 7.003, 9.451], [10.365, 2.9, 4.1], [4.162, 5.567, 7.311], [9.589, 9.107, 1.714], [4.983, 0.856, 4.474], [10.422, 3.216, 7.386], [8.388, 0.357, 4.517], [1.555, 0.736, 2.922], [3.076, 8.361, 4.114], [5.39, 8.569, 6.622], [3.25, 1.989, 7.619], [7.08, 4.056, 4.544], [8.869, 0.48, 9.943], [6.527, 5.889, 1.276], [7.521, 5.487, 7.345], [0.599, 0.35, 5.829], [7.315, 1.818, 1.6], [0.614, 2.544, 0.299], [0.37, 6.085, 1.754], [1.917, 10.311, 10.53], [3.869, 2.97, 1.819], [5.433, 9.132, 1.833], [8.323, 3.922, 10.059], [5.193, 0.544, 9.923], [2.06, 4.989, 9.767], [1.426, 8.088, 7.539]]}}, "run_times": ["melt and quench on the learned potential PET-MAD-S 1.6 (with VASP's single points, to correct its pressure), 6 runs (98 to 101 atoms): 5,197 to 9,145 s each on 4 vCPUs (AMD EPYC).", "r²SCAN+rVV10 relaxation in VASP, 6 runs (98 to 101 atoms): 273 to 505 s each on 16 vCPUs (AMD EPYC, Intel Xeon).", "r²SCAN response to a field in VASP, 4 runs (98 to 101 atoms): 923 to 2,390 s each on 16 vCPUs (AMD EPYC, Intel Xeon).", "r²SCAN+rVV10 force constants in VASP, 4 runs (98 to 101 atoms): 450 to 669 s each on 16 vCPUs (AMD EPYC).", "r²SCAN+rVV10 elastic constants in VASP, 6 runs (98 to 101 atoms): 580 to 1,474 s each on 16 vCPUs (AMD EPYC, Intel Xeon).", "HSE06 levels in VASP, 4 runs (98 to 101 atoms): 183 to 241 s each on 16 vCPUs (AMD EPYC, Intel Xeon).", "r²SCAN optical spectrum in VASP, 4 runs (98 to 101 atoms): 668 to 1,100 s each on 16 vCPUs (AMD EPYC)."]}